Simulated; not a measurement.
{"formula": "MnSi", "space_group": "P2_13", "property": "relaxed structure and ground state", "method": {"name": "PBE+D3", "program": "dft", "in_general": "The crystal is relaxed with density functional theory in a plane-wave PAW code, using PBE+D3, with spin. That is PBE, a GGA functional, with the D3(BJ) correction for dispersion forces. DFT starts from a learned potential's guess (PET-MAD or PET-OMat) where that lies near the starting structure, and from the starting structure too where the guess goes far. A few collinear magnetic orders are tried wherever a moment survives, and the relaxation keeps the starting symmetry unless such an order lowers it. All this is at 0 K, for perfectly ordered crystals, without zero-point energy, spin–orbit coupling or a Hubbard U."}, "structure": {"cell": {"a": 4.472}, "sites": [["Mn", "4a", 0.1127, 0.1127, 0.1127], ["Si", "4a", 0.4045, 0.4045, 0.4045]], "relaxed_in": "PBE+D3", "starting_structure": "a measured one from the Crystallography Open Database", "before_relaxation": {"space_group": "P2_13", "cell": {"a": 4.556}, "sites": [["Mn", "4a", 0.1119, 0.1119, 0.1119], ["Si", "4a", 0.4038, 0.4038, 0.4038]]}}, "values": {"volume_Å3_per_atom": 11.18, "density_g_per_cm3": 6.17, "formation_energy_eV_per_atom": -0.59, "band_gap_eV": 0.0, "magnetic_order": "ferromagnetic", "net_spin_moment_μB_per_formula_unit": 0.95, "largest_atomic_spin_moment_μB": 0.95}, "measured": ["Measured at an unlisted temperature: a = 4.556 Å (Jørgensen and Rasmussen, Powder Diffraction, 1991; COD 9013972). The relaxed volume is 5.4% smaller. In the measured cell, the relaxed fractional coordinates put every atom within 0.01 Å of its measured place."], "notes_on_the_results": {"notes": ["Relaxed MnSi: space group P2_13, 8 atoms in the primitive cell, 11.18 Å³ per atom, 6.17 g/cm³", "Neighbours: Mn has 7 Si (1 at 2.26, 3 at 2.35 and 3 at 2.49 Å) and 6 Mn at 2.74 Å. Si has 7 Mn (1 at 2.26, 3 at 2.35 and 3 at 2.49 Å). The shortest Si–Si distance is 2.76 Å.", "Formation energy: −0.590 eV per atom, from antiferromagnetic γ-Mn (space group I4/mmm, not its usual form) and Si (space group Fd-3m).", "Magnetism: ferromagnetic, with a net moment of 0.95 μB per formula unit (μ₀M = 0.494 T). The moments within atomic spheres, whose radii are about 0.4 of each atom's shortest bond and so grow with it, are Mn 0.95, Si −0.03 μB.", "This is the lowest state found from 14 collinear starts. On the structure relaxed from parallel spins, rougher runs with fewer k-points give the states these energies in meV per Mn, by the share of Mn–Mn pairs that are opposed: parallel, 0; 1/3 at 2.74 Å, 2/3 at 4.07 Å and 2/3 at 4.30 Å, +25; 1/3 at 2.74 Å, 1/3 at 4.07 Å and 2/3 at 4.30 Å (0.4 to 1.0 μB on Mn), +27; 1/3 at 2.74 Å, 2/3 at 4.07 Å and 1/3 at 4.30 Å (0.5 to 0.9 μB on Mn), +28. With each relaxed and with the full k-points, the best other state lies 24 meV per Mn higher. The list leaves out further states, from +30 up.", "Band gap (PBE+D3): none, so it is a metal. The density of states at the Fermi level, averaged over about 0.1 eV, is 0.63 per eV per atom. Its spin polarisation is 42%, in favour of the minority spin. It is on the verge of being a half-metal, and isn't counted as one: the majority spin has a gap of 0.28 eV, with the Fermi level within 0.05 eV of its lower edge."]}, "run_times": {"this_calculation": ["PBE+D3 single point, 9 runs: from 4 s (8 atoms, 432 k-points, light settings) to 41 s (16 atoms, 6×6×6 k-mesh, spin-polarised, light settings) on 4 vCPUs, summing to 2.6 min.", "PBE+D3 single point, 13 runs (16 atoms, spin-polarised): from 12 s to 1.7 min (both of those: 216 k-points, light settings) on 16 vCPUs (AMD EPYC), summing to 7.5 min.", "PBE+D3 relaxation, 2 runs (8 atoms, 432 k-points, spin-polarised): 25 s (5 steps) and 50 s (6 steps) on 4 vCPUs (AMD EPYC).", "PBE+D3 relaxation, 3 runs (16 atoms, spin-polarised, 5 steps): from 43 s to 1.9 min (both of those: 216 k-points) on 16 vCPUs, summing to 3.6 min.", "PBE+D3 single point with band energies, 2 runs (8 atoms, 1,024 k-points, spin-polarised): 42 s (bands at 162 k-points) and 53 s (bands at 46 k-points) on 4 vCPUs.", "s-dftd3, D3 dispersion energies at several volumes (8 atoms): 1 s on 4 vCPUs (Intel Xeon).", "Together these used 3.3 vCPU-hours."]}}